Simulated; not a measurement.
{"formula": "Sr2NdCu2GaO7", "space_group": "Ima2", "property": "altermagnetism and spin splitting", "method": {"name": "r²SCAN+U (U = 3 eV on Cu)", "program": "our DFT code", "known_error": "Its classing of a given order agreed with a second analysis for all 137 antiferromagnets in our tests, and r²SCAN overstated the largest splitting by 40% in the one metal that we set against photoemission (Yang et al., arXiv:2405.12575)."}, "notes": ["These values belong to the calculated collinear order, which may well not be the real one, and another order would have others.", "The class leaves out the moments of the 4f electrons that are held in the core, and so holds only while those have no order of their own.", "The remaining notes are on the crystal's structure and ground state.", "Nd is calculated as trivalent, with its 4f electrons held in the core, so their moment and levels are left out. Its PAW file is pslibrary's, regenerated with an added f projector that was set by agreement with VASP.", "In our tests on ten oxides and oxychlorides of divalent Cu, the gap in r²SCAN with a U missed measured ones by 0.4 eV on average, and was from 1.0 too narrow to 0.4 too wide.", "r²SCAN+U can choose the wrong magnetic order, or give one to a crystal that really has none."], "caution": "Some of these results are doubtful; see the notes after them.", "values": {"is_altermagnet_without_4f_moments": true, "largest_spin_moment_within_a_sphere_without_4f_moments_μB": 0.6, "wave_type": "d", "mean_splitting_in_the_top_1_eV_of_filled_states_eV": 0.006, "mean_splitting_in_the_bottom_1_eV_of_empty_states_eV": 0.001, "largest_splitting_in_those_filled_states_eV": 0.055, "is_clearly_below_other_sorts_of_order": false, "best_other_order_less_best_altermagnet_meV_per_magnetic_atom": 0.0}, "structure": {"cell": {"a": 22.952, "b": 5.552, "c": 5.443}, "sites": [["Sr", "8c", 0.1522, 0.0177, 0], ["Nd", "4a", 0, 0, 0.0037], ["Cu", "8c", 0.0769, 0.501, 0.004], ["Ga", "4b", 0.25, 0.5709, 0.9649], ["O", "4b", 0.25, 0.6248, 0.6206], ["O", "8c", 0.0659, 0.2479, 0.2525], ["O", "8c", 0.0685, 0.7506, 0.7549], ["O", "8c", 0.1773, 0.0475, 0.5293]], "relaxed_in": "r²SCAN+U (U = 3 eV on Cu)", "starting_structure": "a calculated one from the Materials Project"}, "ground_state": {"method": "r²SCAN+U", "program": "our DFT code", "energy_above_hull_meV_per_atom": 0, "magnetic_order_without_4f_moments": "antiferromagnetic"}, "notes_on_the_results": {"notes": ["In the calculated order, spins are opposed in all of the Cu–Cu pairs at 3.53 Å and in all at 3.88 Å. The real crystal's pattern can be another.", "It is an altermagnet, of d-wave type. No translation or inversion takes one spin's atoms to the other's, but a twofold rotation does. So the two spins' bands are split, with a sign that changes across two surfaces through Γ. Of the orders that were searched, the best that isn't an altermagnet lies within 0.5 meV per Cu of it, which is too close to rank. That compares the best order of each sort on the structure and k-points of the search's rougher runs, and so leaves out what each gains by relaxing. The two oppose about the same shares of the near pairs of spins, so a list of orders by those shares may show them as one. An order that alternates from cell to cell is no altermagnet. For each of the 4 distinct ways to double the cell, the one that is most like this order was also run, with no atom moved from this order's own relaxed structure. The lowest of those, which alternates across the (100) planes, lies within 0.5 meV per Cu of it, which is too close to rank. The energy that is given for the best other order counts the lowest of the doubled cells too.", "The splittings leave out spin–orbit coupling, and are between each band and the same band of the other spin at its k-point. A mean splitting is over a mesh of 251 k-points that is skewed to keep off the planes where symmetry allows no splitting. The largest splitting found in the top 1 eV of the filled states is 0.055 eV, between −1.01 and −0.96 eV from the valence top, at a point near k = (0.22, 0.39, 0.23). Bands are paired in order of energy, which understates a splitting where they cross. Here k is in the reciprocal axes of the conventional cell."]}, "run_times": {"this_property": ["Our DFT code, r²SCAN+U single point with band energies (26 atoms, 147 k-points, bands at 125 k-points, spin-polarised): 1.9 min on 16 vCPUs (AMD EPYC).", "Our DFT code, r²SCAN+U single point, 5 runs (spin-polarised): from 35 s (26 atoms, 72 k-points) to 1.7 min (52 atoms, 36 k-points) on 16 vCPUs (AMD EPYC), summing to 5.9 min.", "Together these used 2.1 vCPU-hours."]}}